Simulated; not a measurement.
{"formula": "GdRu2", "space_group": "P6_3/mmc", "property": "relaxed structure and ground state", "method": {"name": "BLYP", "program": "dft", "in_general": "The crystal is relaxed with density functional theory in a plane-wave PAW code, using BLYP, a GGA functional, with spin. DFT starts from a learned potential's guess (PET-MAD or PET-OMat) where that lies near the starting structure, and from the starting structure too where the guess goes far. A few collinear magnetic orders are tried wherever a moment survives, and the relaxation keeps the starting symmetry unless such an order lowers it. All this is at 0 K, for perfectly ordered crystals, without zero-point energy, spin–orbit coupling, a Hubbard U or long-range dispersion forces."}, "structure": {"cell": {"a": 5.348, "c": 9.177}, "sites": [["Gd", "4f", "1/3", "2/3", 0.0685], ["Ru", "2a", 0, 0, 0], ["Ru", "6h", 0.8296, 0.6592, 0.25]], "relaxed_in": "BLYP", "starting_structure": "a calculated one from the Open Quantum Materials Database", "before_relaxation": {"space_group": "P6_3/mmc", "cell": {"a": 5.271, "c": 8.945}, "sites": [["Gd", "4f", "1/3", "2/3", 0.0667], ["Ru", "2a", 0, 0, 0], ["Ru", "6h", 0.8298, 0.6596, 0.25]]}}, "values": {"volume_Å3_per_atom": 18.94, "density_g_per_cm3": 10.5, "formation_energy_eV_per_atom": -0.346, "band_gap_eV": 0.0, "magnetic_order": "ferromagnetic", "net_spin_moment_μB_per_formula_unit": 6.79, "largest_atomic_spin_moment_μB": 6.97}, "notes_on_the_results": {"notes": ["Relaxed GdRu₂: space group P6_3/mmc, 12 atoms in the primitive cell, 18.94 Å³ per atom, 10.50 g/cm³", "Neighbours: Gd has 12 Ru (9 at 3.15 and 3 at 3.29 Å) and 4 Gd at 3.33 Å. Ru1 has 6 Ru at 2.79 Å and 6 Gd at 3.15 Å [icosahedron]. Ru2 has 6 Ru (2 at 2.61, 2 at 2.73 and 2 at 2.79 Å) and 6 Gd (4 at 3.15 and 2 at 3.29 Å) [icosahedron].", "Formation energy: −0.346 eV per atom, from hcp Gd (space group P6_3/mmc, antiferromagnetic in BLYP, unlike the real metal) and hcp Ru (space group P6_3/mmc).", "Magnetism: undecided, since the lowest states are too close to rank with confidence. One has opposed spins and no net moment, and the results here are for another, which is ferromagnetic, with a net moment of 6.79 μB per formula unit (μ₀M = 1.394 T). The moments within atomic spheres, whose radii are about 0.4 of each atom's shortest bond and so grow with it, are Gd 6.97, Ru1 −0.11, Ru2 −0.14 μB.", "This is the lowest state found from nine collinear starts. On the structure relaxed from parallel spins, rougher runs with fewer k-points give the states these energies in meV per Gd, by the share of Gd–Gd pairs that are opposed: parallel, 0; 3/4 at 3.33 Å, none at 5.35 Å and none at 5.85 Å, +2.5; half at 3.33 Å, none at 5.35 Å and half at 5.85 Å, +5.0; 3/4 at 3.33 Å, 2/3 at 5.35 Å and all at 5.85 Å, +5.6; all at 3.33 Å, none at 5.35 Å and all at 5.85 Å, +9.8. With the full k-points, and relaxed only where that promised a gain, the best other state lies 3.5 meV per Gd higher. The list leaves out further states, from +5.8 up.", "Band gap (BLYP): none, so it is a metal. The density of states at the Fermi level, averaged over about 0.1 eV, is 1.18 per eV per atom. Its spin polarisation is 8%, in favour of the majority spin."]}, "run_times": {"this_calculation": ["BLYP single point, 9 runs (12 atoms, spin-polarised): from 9 s (75 k-points) to 2.9 min (486 k-points) on 4 vCPUs, summing to 5.2 min.", "BLYP single point, 4 runs (24 atoms, 96 k-points, spin-polarised, light settings): 18 to 41 s each on 16 vCPUs, summing to 1.7 min.", "BLYP relaxation (12 atoms, 245 k-points, spin-polarised, 6 steps): 19 s on 16 vCPUs (Intel Xeon).", "BLYP single point with band energies (12 atoms, 486 k-points, bands at 90 k-points, spin-polarised): 49 s on 16 vCPUs (Intel Xeon).", "Together these used 66 vCPU-minutes."]}}